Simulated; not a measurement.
{"film": "amorphous In–Ga–Zn oxide (In:Ga:Zn = 3:1:1)", "defect": "two H in an oxygen vacancy", "series": "Pairs of H in oxygen vacancies in amorphous In–Ga–Zn oxide (In:Ga:Zn = 3:1:1), from site to site", "method": "Plane-wave PAW DFT in our DFT code, at the one k-point (¼, ¼, ¼) and at the film's own fixed lattice. r²SCAN found the structures, with the middle of a smooth cutoff at 330 eV in the searches and then at 540 eV. HSE06, DD-PBE0 and HISS are single points at those structures, at 510 eV. DD-PBE0 has 1/ε∞ = 0.26 of exact exchange, by the film's calculated ε∞, and HISS is a double range-separated hybrid. An even number of electrons was relaxed without spin, and then tested for a lower magnetic state in r²SCAN, but in the hybrids only at saddles with a narrow gap. \"HSE06, relaxed\" is no single point, but has each structure converged again in HSE06. At each charge DFT relaxed starting structures about the site, and for a full shell that stayed there a learned potential proposed more. The lowest form at the site was taken, which needn't be the lowest in the cell. Where hops were searched, it then settled, step by step, into any lower minimum that it reaches with its electrons kept, either over less than 0.2 eV or, if that minimum is no hop away, by a way no higher than its lowest hop. Values are for the settled form unless they say otherwise. At charge 0 only forms with both H on metals were searched, and others may lie lower. At +2, which was searched less widely, the pair is H₂, or one H on metal with a hydroxyl near it. A formation energy has the Fermi level at the conduction edge, counts O from ½O₂ and H from ½H₂ at rest, and has Kumagai and Oba's correction for a charge's images. A level (q/q′) is the Fermi level at which those charges tie. Levels are counted from the same method's conduction edge in the perfect cell, with its atoms at rest, so a negative one is in the gap and a positive one in the band. That edge is at Γ, from a 2×2×2 mesh. Electrons that spread over more than a quarter of the atoms are the band's, and give no value. Atoms' shares and charges, lengths and harmonic wavenumbers are r²SCAN's. A free energy adds the ideal gas and three modes for each atom that comes or goes, and no other change in the film's vibrations or edges. To see whether the glass itself had relaxed, each full shell's form was undone, with any missing O put back in the best of up to 25 holes. A form one hop away wasn't, and may include such a gain. It's the end of one of the lowest few hops, and others may end lower. In, Ga and Zn count as bonded to O within 2.65, 2.35 and 2.5 Å, and to H within 2.45, 2.2 and 2.25. A bond to O is broken or made if it passes that by 0.15 Å on both sides. Coordinates are in Å from the O, the vacant site, the H or the middle of two H.", "film's_making": "The film is modelled by 8 cubic, periodic and stoichiometric cells of 168 atoms, with no surface and no hydrogen of their own. A learned potential cooled each from a melt, at 10 K/ps from 1,900 to 700 K, at no pressure. r²SCAN relaxed the cells to zero pressure, though a cube keeps a shear stress of about 1 GPa, and aged them: it put a vacancy (neutral, and +2) or a proton at each O, or a hydride beside each metal atom, relaxed, undid that and relaxed again, and kept any form that was over 0.04 eV lower with no O–O or metal–metal bond. A wider search can still find lower ones. A sputtered or ALD film isn't made so, and its structure may differ.", "known_errors": "At 34 sites r²SCAN's search was repeated with twice the effort and another seed. Of their 60 forms, 49 kept their energy within 0.05 eV. Seven came out lower, by up to 0.4 eV (about 30% of r²SCAN's gap), and four higher, by up to 0.75. Forms in five compositions were relaxed again in cells eight times as large, in r²SCAN at the lower cutoff and with no new search. Some bare vacancies then gave their electrons to the band, and fell by 0.4 to 1.5 eV (30% of r²SCAN's gap or more), so the small cell can hold forms that a film wouldn't. They were all three neutral ones whose filled level lay within 0.3 eV of the conduction edge, three of 13 from there to 0.7, and seven of nine at +1 within 0.6, but none of 13 deeper forms. With electrons kept at the defect, 39 levels moved by 0.05 eV (root mean square; 4% of that gap), and 81 formation energies by 0.06, but 20 others, in which more than five atoms move over 0.5 Å, by 0.18 (15%). At the same structures, 16 r²SCAN levels differed in VASP by 0.04 eV, and 40 formation energies by 0.07 (root mean squares; 3 and 5% of the gap). From each method's conduction edge, 29 levels lay on average 0.57 eV higher in r²SCAN than in the RPA with G₀W₀'s edge, and 0.40 higher in HSE06 (19 and 14% of G₀W₀'s gap). DD-PBE0's and HISS's differed from the RPA's by 2 and 5% of it (root mean squares), though their gaps are 17% wider.", "lab_check": "We found no measured thermodynamic level or formation energy of this defect in an amorphous film, so those and their trends with composition are unchecked. HSE06's gap of amorphous InGaZnO₄ is 21% under measured ones, and DD-PBE0's and HISS's are 8 to 9% over.", "cell": {"atoms": "In42 Ga14 Zn14 O98", "side_Å": 12.91, "film's_density_g/cm³": 6.27}, "site": "cell 7, site 113 (In2Ga), an O that was chosen at random, apart from its cell's others", "that_O_in_the_perfect_film": {"its_metals_(and_how_many_O_each_has)": "Ga at 1.83 Å (4 O), In at 2.07 Å (5 O), In at 2.20 Å (6 O)", "Bader_charge_e": -1.27, "electron's_potential_energy_over_the_mean_at_O_eV": 0.08, "atoms_within_3.5_Å_xyz": "O 0.00 0.00 0.00; Ga 0.99 -0.23 -1.52; In -1.06 1.73 -0.41; In 0.40 -0.73 2.04; O -0.39 1.31 2.34; O 0.47 1.57 -2.19; O 1.25 -2.57 -0.46; O 2.77 -0.08 -1.12; O -1.85 -2.16 -1.03; O 2.30 0.50 2.01; O -0.82 -2.47 1.75; O 0.49 -1.48 -2.85; O 0.19 3.34 0.27; In 1.35 2.41 1.93; O -2.92 1.70 0.40"}, "cell's_gap_eV": {"r²SCAN": 1.14, "HSE06": 2.19, "DD-PBE0": 2.97, "HISS": 3.07, "HSE06, relaxed": 2.24}, "calculated_static_permittivity_in_the_correction": 13.9, "charges": [{"charge": "+2", "starting_structures": "31", "hydrogen_is": "one H on metal and a hydroxyl", "hydrogen": [{"nearest_O_Å": 2.674, "its_metals": "Ga at 1.62 Å (3 O), In at 2.02 Å (4 O)", "other_H_Å": 3.029, "Bader_charge_e": -0.44}, {"nearest_O_Å": 0.981, "next_O_Å": 1.93, "between_those_O_Å": 2.89, "nearest_O's_metals": "Ga at 1.96 Å (6 O), In at 2.14 Å (5 O)", "other_H_Å": 3.029, "Bader_charge_e": 0.61}], "from_the_chosen_site_Å": 1.4, "film's_change": {"furthest_move": "O by 0.83 Å", "move_over_0.5_Å": "4 O, 1 In and 1 Zn", "bonds_broken": "3 In–O, 1 Ga–O and 3 Zn–O", "bonds_made": "2 In–O, 2 Ga–O and 1 Zn–O"}, "atoms_within_3.5_Å_xyz": "H 0.57 -0.85 -1.11; H -0.57 0.85 1.11; O 0.14 0.63 1.76; In -0.29 0.90 -1.62; O -1.88 0.87 -0.30; O 0.94 2.29 -0.49; In 2.07 1.36 1.21; Ga 1.73 -1.56 -2.00; O -2.04 -1.02 2.10; In 1.38 -2.17 1.82; O 2.84 -0.63 1.22; Zn -1.91 -2.44 0.77; O -0.17 -3.18 0.92; O 1.22 0.88 -3.05; Zn -3.27 0.13 0.95; Ga -0.72 0.00 3.41", "H's_wavenumbers_cm⁻¹": [3409, 1621, 1167, 994, 693, 560], "formation_energy_eV": {"r²SCAN": 1.98, "HSE06": 1.94, "DD-PBE0": 2.6, "HISS": 2.62, "HSE06, relaxed": 2.01}, "of_which_the_images'_correction_in_r²SCAN_eV": 0.39, "to_add_for_a_free_energy_eV": {"note": "Those two gases can't be in equilibrium together. In H₂, water sets a far lower potential for O, which wasn't calculated."}}, {"charge": "+1", "starting_structures": "2, of which 2 gave electrons to the conduction band", "no_form": "r²SCAN found none here, and the hybrids weren't tried."}, {"charge": "0", "starting_structures": "39", "hydrogen_is": "two H on metals", "hydrogen": [{"nearest_O_Å": 2.42, "its_metals": "Zn at 1.73 Å (4 O), In at 1.88 Å (3 O)", "other_H_Å": 2.51, "Bader_charge_e": -0.41}, {"nearest_O_Å": 2.644, "its_metals": "Ga at 1.63 Å (3 O), In at 1.94 Å (3 O)", "other_H_Å": 2.51, "Bader_charge_e": -0.44}], "from_the_chosen_site_Å": 1.19, "film's_change": {"furthest_move": "Zn by 0.89 Å", "move_over_0.5_Å": "1 Zn, 5 O and 2 In", "bonds_broken": "5 In–O, 2 Ga–O and 2 Zn–O", "bonds_made": "3 In–O and 1 Zn–O"}, "H's_wavenumbers_cm⁻¹": [1749, 1391, 927, 891, 718, 527], "formation_energy_eV": {"r²SCAN": 4.01, "HSE06": 3.74, "DD-PBE0": 3.72, "HISS": 3.67, "HSE06, relaxed": 3.73}, "a_lower_form_one_hop_away": {"hop": "from two H on metals to one H on metal and a hydroxyl", "barrier_in_r²SCAN_eV": 1.12, "formation_energy_eV": {"r²SCAN": 3.06, "HSE06": 2.71, "DD-PBE0": 2.69, "HISS": 2.74, "HSE06, relaxed": 2.7}}, "to_add_for_a_free_energy_eV": {"note": "Those two gases can't be in equilibrium together. In H₂, water sets a far lower potential for O, which wasn't calculated."}}], "level_(+2/0)_from_the_conduction_edge_eV": {"r²SCAN": 1.02, "HSE06": 0.9, "DD-PBE0": 0.56, "HISS": 0.52, "HSE06, relaxed": 0.86}, "that_level_with_the_lower_forms_one_hop_away_eV": {"r²SCAN": 0.54, "HSE06": 0.39, "DD-PBE0": 0.04, "HISS": 0.06, "HSE06, relaxed": 0.34}, "stable_charge_at_the_conduction_edge,_before_any_hop": {"r²SCAN": "+2", "HSE06": "+2", "DD-PBE0": "+2", "HISS": "+2", "HSE06, relaxed": "+2"}, "those_methods_agree_on_it": true, "formation_energy_of_this_site's_vacancy_with_no_H,_before_any_settling_elsewhere,_by_charge_eV": {"+2": {"r²SCAN": 2.92, "HSE06": 2.93, "DD-PBE0": 3.62, "HISS": 3.81, "HSE06, relaxed": 2.96}, "0": {"r²SCAN": 3.18, "HSE06": 2.79, "DD-PBE0": 2.79, "HISS": 2.85, "HSE06, relaxed": 2.79}}, "energy_of_filling_it_from_H₂,_for_each_H,_with_electrons_at_the_conduction_edge_eV": {"from charge 0 to 0": {"r²SCAN": 0.41, "HSE06": 0.48, "DD-PBE0": 0.47, "HISS": 0.41, "HSE06, relaxed": 0.47}, "from charge +2 to 0": {"r²SCAN": 0.54, "HSE06": 0.4, "DD-PBE0": 0.05, "HISS": -0.07, "HSE06, relaxed": 0.38}}, "notes": ["At charge +2, the film doesn't go back once the defect is undone, but in r²SCAN stays 0.07 eV over where it began.", "At charge 0, the film doesn't go back once the defect is undone, but in r²SCAN stays 0.06 eV over where it began."], "note_on_the_runs": "A run of rough relaxations has up to four, with the time of all and the steps of the longest.", "run_times": ["rough r²SCAN relaxations of a search, in our DFT code, 36 runs (168 to 169 atoms): 50 to 917 s each on 8 vCPUs (AMD EPYC).", "relaxations with a learned potential, and not DFT, 2 runs (169 atoms): 7 s each on one shared H100.", "r²SCAN relaxation and single point, in our DFT code, 4 runs (168 to 169 atoms): 230 to 492 s each on 8 vCPUs (AMD EPYC).", "single points in HSE06, DD-PBE0, HISS, with the search for lower states, in our DFT code, 3 runs (168 to 169 atoms): 38 to 54 s each on one H200.", "HSE06 relaxation and single point, in our DFT code, 3 runs (168 to 169 atoms): 22 to 35 s each on one H200.", "r²SCAN force constants by finite differences, in our DFT code, 3 runs (168 to 169 atoms): 287 to 674 s each on 8 vCPUs (AMD EPYC, Intel Xeon).", "the molecule O₂ in each method, in our DFT code (2 atoms): 46 s on one H200.", "the molecule H₂ in each method, in our DFT code (2 atoms): 46 s on one H200.", "r²SCAN relaxation and single point, in our DFT code (168 atoms): 13 s on one H200.", "single points in r²SCAN, HSE06, DD-PBE0, HISS, with the search for lower states, in our DFT code (168 atoms): 127 s on one H200.", "single points in HSE06, with the search for lower states, in our DFT code (168 atoms): 43 s on one H200."]}